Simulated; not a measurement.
{"formula": "LaNi2Sn2", "space_group": "P4/nmm", "property": "orbital make-up of the electronic states", "method": {"name": "r²SCAN, with Löwdin's projections of the states", "program": "our DFT code", "known_error": "In our tests on 61 crystals, our DFT code and VASP agreed within 0.05 eV on a centre and 1 point on a share nine times in ten, but another choice of orbitals often changes a share by 10 to 60% of itself, and typically moves a centre by 0.1 eV, or by 0.3 for an early metal's d and 0.7 for a metal's p."}, "notes": ["Our DFT code projects the states on free atoms' orbitals, made orthogonal by Löwdin's method, and our own script averages over energy, so counts and shares are approximate.", "A shell's centre is the mean energy of the middle 80% of its filled states, over all its element's atoms, and its marks are the means around their 10% and 90% points. Its count includes its share of the bonds, so a formally empty shell has one too.", "Energies are from the Fermi level, and states are counted down to −12 eV, or −17 for La 5d, Sn 5s and Sn 5p. A shell may have gaps between its marks, so its centre is a mean and needn't be a level. Weight in a distant band can pull a mark far out, and the centre too.", "Densities of states are of both spins, and are converged to about 5%, except beside narrow peaks and in dips. Those at the Fermi level are averaged over about 0.1 eV, so beside a steep edge they take in its tail.", "The rest of the states lies in shells that aren't named, such as most elements' outer s, or in no orbital, as between the atoms. Most metals' empty p shells aren't projected on, so their neighbours' counts and shares take in part of that weight.", "The d shell of La is wide enough to take in part of the neighbours' states, so its weight in the filled states and at the Fermi level can be too high.", "The f shell of La is empty in the free atom, so its count is mixed in from other states, and its weight in the filled states and at the Fermi level depends much on the projection.", "These states are calculated without spin–orbit coupling, which would split Sn 5p."], "values": {"filled_shells": {"La 5d": {"electrons_per_atom": 2.2, "centre_eV": -2.39, "lower_mark_eV": -7.0, "upper_mark_eV": -0.3}, "La 4f": {"electrons_per_atom": 0.2, "centre_eV": -1.6, "lower_mark_eV": -4.4, "upper_mark_eV": -0.2}, "Ni 3d": {"electrons_per_atom": 8.9, "centre_eV": -1.72, "lower_mark_eV": -2.8, "upper_mark_eV": -0.8}, "Sn 5s": {"electrons_per_atom": 1.4, "centre_eV": -7.7, "lower_mark_eV": -9.5, "upper_mark_eV": -3.7}, "Sn 5p": {"electrons_per_atom": 2.9, "centre_eV": -2.87, "lower_mark_eV": -5.7, "upper_mark_eV": -0.6}}, "states_at_the_fermi_level_per_eV_per_atom": 0.63, "mean_states_per_eV_per_atom_in_ranges_from_the_fermi_level": {"−1.5 to 0 eV": 1.18, "−0.3 to 0 eV": 0.7, "0 to 0.3 eV": 0.55, "0 to 1.5 eV": 0.41}, "shares_at_the_fermi_level_percent": {"Ni 3d": 40, "La 5d": 25, "Sn 5p": 25, "La 4f": 3, "Sn 5s": 2, "the rest": 6}, "states_at_the_fermi_level_per_eV_per_atom_of_its_element": {"La 5d": 0.78, "La 4f": 0.09, "Ni 3d": 0.62, "Sn 5s": 0.036, "Sn 5p": 0.39}}, "structure": {"origin_choice": 2, "cell": {"a": 4.469, "c": 10.17}, "sites": [["La", "2c", 0.25, 0.25, 0.2396], ["Ni", "2a", 0.75, 0.25, 0], ["Ni", "2c", 0.25, 0.25, 0.6266], ["Sn", "2b", 0.75, 0.25, 0.5], ["Sn", "2c", 0.25, 0.25, 0.8767]], "relaxed_in": "r²SCAN", "starting_structure": "a calculated one from the Materials Project"}, "ground_state": {"method": "r²SCAN", "program": "our DFT code", "energy_above_hull_meV_per_atom": 0, "magnetic_order": "none"}, "notes_on_the_results": {"notes": ["Within 1.5 eV of the Fermi level the density of states, per eV and atom and averaged over about 0.1 eV, is highest (2.92) at the lower end of that range. Within 1.5 eV of the Fermi level it is lowest (0.21) at +1.25 eV."]}, "run_times": {"this_property": ["Our DFT code, r²SCAN single point with density of states (10 atoms, 256 k-points, 1,575-point k-mesh for the density of states): 21 s on 16 vCPUs (AMD EPYC)."]}}